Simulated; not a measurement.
{"what": "One He atom of 25 eV hits bare W(100), along the normal, as an ion from a plasma would", "aimed_at": "point 20 of an evenly scattered sequence", "series": "Other records change one of the energy, the projectile, the angle, the aim and the surface.", "method": "Born–Oppenheimer dynamics on r²SCAN forces from plane-wave PAW DFT in VASP, at a cutoff of 400 eV, with the PAW files W_sv_GW and He_GW, one k-point off Γ, Gaussian smearing of 0.2 eV and no dipole correction. Our script moved the atoms by velocity Verlet, with a varying time step. The slab was relaxed in r²SCAN, to forces of 0.04 eV/Å, and starts at rest, with no thermal or zero-point motion. The He arrives as a neutral atom with 25 eV far from the surface, and stands for an ion that has been neutralised on its way in. The atoms at the slab's back are on weak springs, with friction and a mass of at least 16 daltons, so that they take up the shock as a deep solid would. Atoms over 3.6 Å to the side of the first contact have a weaker friction, which takes up what would have spread sideways, unless the projectile has touched them or they're off their sites. Spin-polarised states are tried as atoms come loose, but only for H and for those with two or more unpaired electrons when free, and not always for fast ones, which can be taken out from 1 Å beyond a bond's length. If a trial's state is lower, and the atom or group that gains the moment is loose, that gets the difference back as motion, having been pulled back by too high a state. Otherwise the difference is lost. Whatever comes clear of the slab is taken out of the cell, and its energy is corrected for the rest of its way by calculating it and the slab apart. The run ends 60 fs after the last atom had 1 eV or was on its way out, or at a limit of time or steps. It goes on for up to 510 fs after the hardest collision while a halogen, or a projectile heavier than He, is driven in and most of the energy is potential, since it may then rebound. If a bond has changed, an atom other than H is over 2 Å from its place, or the slab has gained or lost an atom, it's then relaxed with its back held, which is a sudden quench.", "surface": "The slab was cut from the bulk crystal, with 7 atomic layers. The lowest 2 are held at the bulk's places. The cell is narrower than the usual one, in which the electrons converged too slowly. That should matter little, since He of this energy hardly moves W. For this impact it was thickened by 1.6 Å of its crystal. The cell is W₆₄, over 80 Å², and 11.1 Å thick. Here only 8 atoms count as its back, and the rest are free. In r²SCAN its top layer relaxed into the c(2×2) zigzag, with its atoms 0.28 Å to either side of their ideal places.", "known_errors": "This is one trajectory, and no yield or mean. The first collision changes smoothly with the aim and the energy, but what leaves and what damage stays can change wholly with a shift of a few tenths of an Å, as a real surface's vibrations would bring. The surface is undamaged, where one under a plasma is soon disordered. The electrons stay in their ground state, so an ion's neutralisation energy and any heating of the electrons are left out. Along the part of its path that lies no more than 1 Å outside the slab, Lindhard and Scharff's formula puts the projectile's loss to them at 1.8 eV (7% of its energy), which is only a rough guide for so slow an atom. The usual cells' sizes and frictions were tested with the learned potential NEP89 and a ZBL repulsion, on 780 impacts of Ar at 25 to 75 eV on 13 surfaces, against cells of about 800 to 1,500 atoms, which for the amorphous ones were wider but no deeper. The projectile's fate was the same in 97%, and the energy that it kept differed by a mean 0.4% of the impact's. Where either cell lost an atom off its top, both lost as many in about 70%. The counts of broken bonds differed by 28% of their mean. In r²SCAN this method passed our check against measured scattering and trapping of noble gases on Pt and W, which doesn't test damage or sputtering. For Xe of 4 to 14 eV on Pt(111), the 89 of 96 trajectories that left at the measured angles lost a mean 47% of their energy, against 53% measured at 800 K (Rettner, Barker and Bethune, Phys. Rev. Lett. 67, 2183 (1991), read off a later replot). Their mean error was 11% of the loss, and 34% of its larger changes, of which 94% had the right sign. That met the mark that we had set beforehand. Of He atoms of 8, 15 and 25 eV on W(100), in a narrower cell of 64 atoms with the c(2×2) reconstruction, 0 of 32, 4 of 32, 9 of 32 weren't reflected, which a thin slab and a short run overstate, against 1%, 6%, 20% measured (van Gorkum and Kornelsen, Radiat. Eff. 52, 25 (1980)). That met the mark that we had set beforehand.", "depths": "Depths count down from the host's top, which is the highest atom of its own elements in the slab at rest, outside any loose molecule, and are negative above that. Bonds are judged by distance.", "first_atoms_near_the_line_of_flight_in_r²SCAN": [{"atom": "W", "depth_Å": 0.0, "off_the_line_by_Å": 1.65, "bonded_to": "9 W", "its_shortest_bond_Å": 2.49, "Bader_charge_e": -0.11}, {"atom": "W", "depth_Å": 0.0, "off_the_line_by_Å": 1.8, "bonded_to": "9 W", "its_shortest_bond_Å": 2.49, "Bader_charge_e": -0.11}, {"atom": "W", "depth_Å": 1.5, "off_the_line_by_Å": 0.58, "bonded_to": "13 W", "its_shortest_bond_Å": 2.49, "Bader_charge_e": 0.07}, {"atom": "W", "depth_Å": 3.1, "off_the_line_by_Å": 1.84, "bonded_to": "14 W", "its_shortest_bond_Å": 2.71, "Bader_charge_e": 0.02}], "outcome_in_r²SCAN": "The He is reflected, and keeps 22.16 eV (88.6% of its energy). Nothing else leaves within 104 fs. No bond is left broken or new.", "the_trajectory_in_r²SCAN": {"fs": 104, "steps": 110, "the_projectile's_greatest_depth_Å": 0.66, "its_closest_approaches_Å": {"W": 1.05}, "what_came_clear": [{"what": "He", "through": "the top", "clear_after_fs": 40, "kinetic_energy_far_away_eV": 22.16, "degrees_from_the_normal": 39, "turned_by_degrees": 141, "cost_of_the_rest_of_its_way_when_taken_out_eV": -0.02}], "greatest_kinetic_energy_of_one_of_the_slab's_atoms_eV": {"W": {"in_the_trajectory": 1.53, "from_a_head-on_collision_of_two_free_atoms": 2.09}}, "where_the_energy_is_at_the_end_eV": {"the_motion_of_all_that_left": 22.16, "the_motion_of_all_that_stayed": 1.32, "potential_energy": 1.48, "taken_up_by_friction": 0.09, "lost_by_the_total's_error": -0.06}, "some_steps": {"columns": ["fs", "the projectile's depth, Å", "its kinetic energy, eV", "its nearest atom, Å", "the slab's kinetic energy, eV", "the potential energy, eV"], "rows": [[0.4, -3.07, 24.93, "W 3.49", 0.0, 0.07], [2.3, -2.42, 24.74, "W 2.93", 0.0, 0.26], [4.1, -1.77, 24.28, "W 2.42", 0.0, 0.72], [6.1, -1.12, 23.24, "W 2.00", 0.0, 1.77], [8.0, -0.48, 21.06, "W 1.72", 0.0, 3.96], [10.1, 0.17, 17.27, "W 1.44", 0.02, 7.68], [12.5, 0.65, 3.08, "W 1.05", 0.48, 21.67], [13.8, 0.62, 10.94, "W 1.23", 1.19, 12.85], [21.7, -0.11, 15.65, "W 1.41", 2.51, 6.96], [28.2, -0.92, 18.8, "W 1.47", 2.34, 3.98], [32.4, -1.81, 21.7, "W 1.84", 2.14, 1.28], [38.4, -3.32, 22.13, "W 3.50", 1.76, 1.2], [80.1, null, null, null, 1.15, 1.72]]}}, "the_hardest_collision": {"about": "The step with the greatest force on the projectile, before anything had left. Its potential energy counts from the slab at rest and the projectile far away, and is a single point in each method on r²SCAN's structures. ", "fs": 12.5, "depth_Å": 0.65, "nearest_atom": "W", "distance_Å": 1.05, "r²SCAN_force_eV_per_Å": 77.4, "the_projectile's_kinetic_energy_eV": 3.08, "potential_energy_eV": {"r²SCAN": 21.67, "r²SCAN+rVV10": 21.61, "PBEsol": 21.08, "RPBE": 22.14}, "the_methods'_spread": "1.06 eV, which is 4% of the impact's energy"}, "starting_structure": {"about": "36 atoms at and beneath the first contact, relaxed in r²SCAN. All places are in Cartesian Å, with x and y from the aim, and z from the host's top. The line of flight crosses x = y = 0 at z = 2.00.", "cell": [[0.0, 8.942, 0.0], [-8.942, -4.471, 0.0], [0.0, 0.0, 25.1]], "atoms": ["W 0.41 -1.60 0.00", "W -1.80 0.08 0.00", "W 2.67 0.08 0.00", "W 0.41 2.88 0.00", "W -4.06 -1.59 0.00", "W -1.80 -4.39 0.00", "W -4.06 2.88 0.00", "W 2.67 -4.38 0.00", "W 0.42 0.40 -1.50", "W -1.81 -1.91 -1.50", "W -1.81 2.56 -1.50", "W 2.66 -1.91 -1.50", "W 2.66 2.56 -1.50", "W -4.05 0.40 -1.50", "W 0.42 -4.07 -1.50", "W 4.89 0.40 -1.50", "W -1.80 0.35 -3.10", "W 0.43 -1.86 -3.10", "W 0.43 2.62 -3.10", "W 2.67 0.35 -3.10", "W -4.04 -1.85 -3.10", "W -1.80 -4.12 -3.10", "W -4.04 2.62 -3.10", "W 2.67 -4.12 -3.10", "W 0.43 0.37 -4.66", "W -1.80 -1.87 -4.66", "W -1.80 2.60 -4.66", "W 2.67 -1.87 -4.66", "W 2.67 2.60 -4.66", "W -4.04 0.37 -4.66", "W 0.43 -4.10 -4.66", "W 4.90 0.37 -4.66", "W -1.80 0.37 -6.27", "W 0.44 -1.86 -6.27", "W 0.44 2.61 -6.27", "W 2.67 0.37 -6.27"]}, "run_times": ["r²SCAN relaxation in VASP, 3 runs (64 atoms): 2,251 to 3,655 s each on 32 vCPUs (AMD EPYC).", "single points of a free atom or molecule in VASP, in several spin states (r²SCAN) (1 atoms): 33 s on 16 vCPUs (AMD EPYC).", "a leg of a r²SCAN trajectory in VASP (65 atoms): 9,324 s on 32 vCPUs (AMD EPYC).", "single points in VASP (r²SCAN, r²SCAN+rVV10, PBEsol, RPBE), 2 runs (64 to 65 atoms): 928 to 1,292 s each on 32 vCPUs (AMD EPYC, Intel Xeon).", "single points of a free atom or molecule in VASP, in several spin states (r²SCAN, r²SCAN+rVV10, PBEsol, RPBE) (1 atoms): 79 s on 16 vCPUs (AMD EPYC).", "r²SCAN single point in VASP, with Bader's charges by critic2 (64 atoms): 726 s on 32 vCPUs (Intel Xeon)."]}